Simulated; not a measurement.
{"series": "the O vacancy in a stack of Al₂O₃ on As-terminated In₀.₅Ga₀.₅As(001), by its depth at interface 2, the lower As-terminated (001) face of In₀.₅Ga₀.₅As under Al₂O₃", "what_changes": "its depth, and with it the local bonds and strain, and the potential of any built-in field, which in a glass is an accident of this small cell", "about": "These values are gathered from the members' own records, and the series may have further members that aren't given here. A pair of members is compared in the methods that have both. The methods disagree on it if two put it in opposite orders, each by more than any stated margin, and it's otherwise too close to tell if one is within that margin. Signs are counted likewise. A percentage is null where the mean size is within the margin. Agreement between methods doesn't show that they're right.", "quantities": [{"quantity": "the formation energy of charge 0, in eV, with atoms exchanged with their elements", "methods_and_checks": ["Plane-wave PAW DFT, with waves that fade out about a cutoff of 510 eV and end at 561, the one k-point (¼, ¼, ¼) and 0.01 eV of Gaussian smearing. The meta-GGA r²SCAN and the screened hybrid HSE06 each relaxed all the atoms, at a fixed lattice. Each cell is a periodic stack of 200 to 350 atoms or so, and a charge's images are corrected for in a model of layered dielectrics. Each charge has the lowest form that a search found near that site with the charge kept at the defect. Where a level lies outside the stack's gap, one of its charges is only metastable, and may lie several eV over a form that gives its carrier to the bands. A layer's band edges are calculated apart, in the same functional on a k-mesh, and lined up by the potential at its inner atoms. They are the bulk material's, and lack a thin layer's confinement, though a monolayer's are those of the lone sheet. A crystal's have r²SCAN's shift from spin–orbit coupling, which nothing else has, and a glass's lie in the tails of its bands. Against 10 measured levels of dangling bonds at Si and SiC under SiO₂, HSE06 was 0.58 eV off on average (28% of the gap). That failed our check, as it did no better between like cases than predicting no change. On Si its +1/0 levels were on average 0.31 eV too low (28%), and its 0/−1 levels 0.13 eV too high (12%). On SiC those of a C adatom over a second-layer C, which may not be the measured centre, were 2.01 eV too high (62%). Against 46 measured levels of main-group defects in bulk crystals, placed in the middle of such stacks' channels, HSE06 gave a value for 43, and was 0.13 eV off on average (7% of the gap). That missed our marks, but beat predicting no change between like cases. Against 24 measured levels of transition metals placed likewise, HSE06 was 0.18 eV off on average (13% of the gap). That passed our check. Against 9 measured levels in insulators, which are less surely assigned, HSE06 gave a value for 7, and was 0.54 eV off on average (8% of the insulator's calculated gap), mostly too low. That missed our marks, but beat predicting no change between like cases. Against 36 measured valence offsets at insulators, HSE06 was 0.73 eV off on average (36% of their size), mostly too low. That missed our marks, but beat predicting no change between like cases. HSE06's isotropic hyperfine couplings were a median of 22% from 9 measured ones. That missed our marks, but beat predicting no change between like cases. On Al₂O₃ on As-terminated In₀.₅Ga₀.₅As(001): Its faces' As was allowed to bond to the film's metal but not to O, which sets a large dipole. Seven As atoms there are threefold. In HSE06 the film's bands, and probably its defects' levels with them, lie 1.7 eV lower against the channel than on a cation-terminated (001) face, and the barrier for electrons is 1.1 eV in place of 2.8. Measured barriers are nearer the latter. No vacancy was annealed. An ionic glass can close up around an ionised one, so charge +2 may reach lower forms, which would raise its levels. In two bulk cells of amorphous IGZO, anneals gained 0.5 to 0.9 eV, though much of that may have been the glass's own ageing."], "members": [{"member": "5.2 Å into the amorphous Al₂O₃ from interface 2, the lower As-terminated (001) face of In₀.₅Ga₀.₅As under Al₂O₃ (at O141, which was bonded to three Al)", "HSE06": 6.09, "HISS": 6.53, "r²SCAN": 6.44}, {"member": "4.6 Å into the amorphous Al₂O₃ from interface 2, the lower As-terminated (001) face of In₀.₅Ga₀.₅As under Al₂O₃ (at O244, which was bonded to three Al)", "HSE06": 6.31, "HISS": 6.83, "r²SCAN": 6.6}, {"member": "3.6 Å into the amorphous Al₂O₃ from interface 2, the lower As-terminated (001) face of In₀.₅Ga₀.₅As under Al₂O₃ (at O208, which was bonded to three Al)", "note": "In HSE06 these atoms have left their sites in the clean stack, by up to 1.7 Å: in charge +2, As4 and Al144; in charge +1 and 0, As4. The energies and levels of such a charge include that rearrangement. In charge +2 the atoms ended in different forms in HSE06 and r²SCAN, so part of their difference is one of structure. A cell of twice the area moves HSE06's energy of charge +2 by -0.19 eV and 0 by -0.26 eV, so the values aren't converged to better than that. In a cell of twice the area, charge 0 relaxed to other bonds, which is part of its change there.", "HSE06": 6.46, "HISS": 6.93, "r²SCAN": 6.72}, {"member": "3.0 Å into the amorphous Al₂O₃ from interface 2, the lower As-terminated (001) face of In₀.₅Ga₀.₅As under Al₂O₃ (at O133, which was bonded to three Al)", "note": "In HSE06 these atoms have left their sites in the clean stack, by up to 2.0 Å: in charge 0, Al129. The energies and levels of such a charge include that rearrangement. In charge 0 the atoms ended in different forms in HSE06 and r²SCAN, so part of their difference is one of structure. In HSE06's charge 0 the stack has rebonded well beyond the defect, and an atom over 5 Å away has moved by over 1 Å. Its energy and levels include that rearrangement.", "HSE06": 6.32, "HISS": 6.73, "r²SCAN": 6.86}, {"member": "2.1 Å into the amorphous Al₂O₃ from interface 2, the lower As-terminated (001) face of In₀.₅Ga₀.₅As under Al₂O₃ (at O112, which was bonded to three Al)", "HSE06": 5.74, "HISS": 6.21, "r²SCAN": 6.02}, {"member": "1.3 Å into the amorphous Al₂O₃ from interface 2, the lower As-terminated (001) face of In₀.₅Ga₀.₅As under Al₂O₃ (at O197, which was bonded to three Al)", "note": "In HSE06 these atoms have left their sites in the clean stack, by up to 2.6 Å: in charge +2, As4 and Al118; in charge +1 and 0, As4. The energies and levels of such a charge include that rearrangement. In HSE06's charge +2 the stack has rebonded well beyond the defect, and an atom over 5 Å away has moved by over 1 Å. Its energy and levels include that rearrangement. In a cell of twice the area, charge 0 relaxed to other bonds, which is part of its change there. In HSE06's charge +2 the atoms that have moved or rebonded reach nearly or right across the cell, so that form may need its own periodic images. ", "HSE06": 5.36, "HISS": 5.91, "r²SCAN": 5.58}], "agreement": {"margin": 0.05, "all methods": {"on_each_member's_sign": {"agree": 6, "disagree": 0}, "on_each_pair's_order": {"agree": 13, "disagree": 2}}, "HISS against HSE06": {"on_each_member's_sign": {"agree": 6, "disagree": 0}, "on_each_pair's_order": {"agree": 14, "disagree": 0, "too_close_to_tell": 1}, "mean_difference": 0.477, "mean_absolute_difference_as_percent_of_the_mean_size": 7.9, "mean_absolute_difference_in_changes_between_members_as_percent_of_their_mean_size": 12.6}, "r²SCAN against HSE06": {"on_each_member's_sign": {"agree": 6, "disagree": 0}, "on_each_pair's_order": {"agree": 13, "disagree": 1, "too_close_to_tell": 1}, "mean_difference": 0.323, "mean_absolute_difference_as_percent_of_the_mean_size": 5.3, "mean_absolute_difference_in_changes_between_members_as_percent_of_their_mean_size": 25.2}}}, {"quantity": "the level +2/+1, in eV over the valence edge of In₀.₅Ga₀.₅As"}, {"quantity": "the level +2/0, in eV over the valence edge of In₀.₅Ga₀.₅As"}, {"quantity": "the level +1/0, in eV over the valence edge of In₀.₅Ga₀.₅As"}, {"quantity": "the formation energy of charge +2, in eV, with atoms exchanged with their elements and the Fermi level at the valence edge of In₀.₅Ga₀.₅As"}, {"quantity": "the formation energy of charge +1, in eV, with atoms exchanged with their elements and the Fermi level at the valence edge of In₀.₅Ga₀.₅As"}]}